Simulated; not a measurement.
{"formula": "Zn3(PO4)2", "space_group": "C2/c", "property": "spin–orbit splittings at the band edges", "method": {"name": "r²SCAN with spin–orbit coupling", "program": "dft", "known_error": "In our tests on 11 semiconductors with no atom heavier than tellurium, r²SCAN's split-off energies were typically 5% under the measured ones (in Carrier and Wei, arXiv:cond-mat/0403409), while its gaps are usually too narrow, and its spin splittings have had only one test against measurement (Sakano et al., arXiv:1205.3005)."}, "notes": ["The bands, and so the gap, were made self-consistent with spin–orbit coupling, with no atom moved.", "The crystal has an inversion, which with time reversal keeps every level twofold, so no band's spins are split.", "The remaining notes are on the crystal's structure and ground state.", "The gap in r²SCAN is typically 20 to 30% too narrow, by our tests."], "values": {"r²SCAN_gap_without_the_coupling_eV": 4.21, "r²SCAN_gap_with_the_coupling_eV": 4.21, "valence_top_at": "Γ", "conduction_bottom_at": "Γ", "valence_spin_splitting_meV": 0, "valence_spin_splitting_coefficient_α_eV_Å": 0, "conduction_spin_splitting_meV": 0, "conduction_spin_splitting_coefficient_α_eV_Å": 0}, "structure": {"cell": {"a": 8.195, "b": 5.648, "c": 14.967, "beta": 105.08}, "sites": [["Zn", "4e", 0, 0.248, 0.25], ["Zn", "8f", 0.2322, 0.4456, 0.9323], ["P", "8f", 0.1597, 0.4296, 0.6285], ["O", "8f", 0.0073, 0.4707, 0.3541], ["O", "8f", 0.1193, 0.1943, 0.5777], ["O", "8f", 0.2089, 0.0814, 0.2789], ["O", "8f", 0.217, 0.3929, 0.0628]], "relaxed_in": "r²SCAN", "starting_structure": "a measured one from the Crystallography Open Database"}, "ground_state": {"method": "r²SCAN", "program": "dft", "energy_above_hull_meV_per_atom": 0, "magnetic_order": "none"}, "notes_on_the_results": {"notes": ["Without the coupling, neither edge is a threefold level that lies clear of the other bands, so no split-off energy is given."]}, "run_times": {"this_property": ["r²SCAN+SOC single point with band energies (26 atoms, 32 k-points, with a search for the band edges): 4.2 min on 16 vCPUs (AMD EPYC)."]}}